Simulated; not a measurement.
{"formula": "Tm2S3", "space_group": "Ia-3", "property": "lattice thermal conductivity", "of": {"temperature_K": 600}, "method": {"name": "the phonons' Boltzmann equation with three-phonon, four-phonon and isotope scattering, and wave-like tunnelling between branches, on forces from r²SCAN", "program": "Our DFT code, phono3py 4.13 and FourPhonon 1.3, with our own scripts for the force constants", "known_error": "Our test against measurement left out runs that failed such a check."}, "notes": ["The 4f levels of Tm, which scatter phonons and hold heat in a real crystal, are left out.", "An element's sites are numbered in the order in which the structure lists them.", "Wavevectors q are in the reciprocal axes of the conventional cell.", "Our tests of these vibrations against measurement had no crystal with a partly filled 4f shell in the core.", "The remaining notes are on the crystal's structure and ground state.", "Tm is calculated as trivalent, with its 4f electrons held in the core, so their moment and levels are left out. Its PAW file is pslibrary's, regenerated with an added f projector that was set by agreement with VASP.", "Tm's empty 4f level may really lie below the conduction band, and narrow the gap.", "The gap in r²SCAN is usually too narrow, unless a real 4f level lies inside it."], "caution": "Some of these results are doubtful; see the notes after them.", "structure": {"cell": {"a": 12.488}, "sites": [["Tm", "8a", 0, 0, 0], ["Tm", "24d", 0.2981, 0, 0.25], ["S", "48e", 0.0892, 0.1434, 0.6335]], "relaxed_in": "r²SCAN", "starting_structure": "a measured one from the Crystallography Open Database"}, "values": {"conductivity_W_per_m_K": null}, "ground_state": {"method": "r²SCAN", "program": "our DFT code", "energy_above_hull_meV_per_atom": 0, "magnetic_order_without_4f_moments": "none"}, "notes_on_the_results": {"notes": ["The conductivity isn't settled, since the mesh of phonons is too coarse for it.", "The solution itself came to 2.56 W/(m K), as a mean over directions. That and the figures below may be far off, and count as no values. The force constants were fitted to the forces in 36 randomly displaced supercells, with Born charges found by perturbation theory in our DFT code with r²SCAN.", "The heat capacity is 1.67 MJ/(m³ K). In displacements as large as classical thermal motion's, the cubic forces are 25% of the harmonic ones. The strongest bonds set that figure, which says little of a loosely held atom. Over all the modes, most of which carry little heat, the phonons' widths are on average 3.0% of their frequencies. Four-phonon collisions make 7% of the scattering of those that carry the heat.", "Half of the heat is carried by phonons below 32 cm⁻¹, and nine tenths below 82, in a spectrum that reaches 341 and whose widest gap runs from 153 to 191. Half is carried by free paths of over 63 nm, in modes that hold 0.37% of the heat capacity. Half is carried by phonons that are faster than 2.1 km/s, and half by those that live longer than 27 ps. These medians follow whichever modes still carry the heat, so more scattering can raise them.", "By frequency, in steps of 20 cm⁻¹ from zero, the shares of the heat are 26, 40, 20, 4, 5 and 2%, with 3% above 120. By branch, counted from the lowest at each wavevector, the first 6 carry 32, 19, 27, 2, 1 and 4%, and the other 114 together 16%.", "These are the 8 modes with the largest shares of the heat on this mesh of 125 wavevectors, each with its number of equivalent wavevectors, its frequency, speed and lifetime, and their joint share: branch 1 at q = (1/5, 1/5, 0), ×12, 16 cm⁻¹, 2.1 km/s, 120 ps, 17.8%; branch 3 at q = (1/5, 1/5, 0), ×12, 33 cm⁻¹, 4.2 km/s, 28 ps, 17.1%; branch 2 at q = (1/5, 1/5, 0), ×12, 18 cm⁻¹, 2.3 km/s, 43 ps, 7.7%; branch 3 at q = (2/5, 0, 0), ×6, 45 cm⁻¹, 3.9 km/s, 30 ps, 6.6%; branch 1 at q = (2/5, 1/5, 1/5), ×24, 29 cm⁻¹, 2.1 km/s, 27 ps, 5.8%; branch 2 at q = (2/5, 1/5, 1/5), ×24, 29 cm⁻¹, 2.0 km/s, 20 ps, 4.1%; branch 6 at q = (2/5, 1/5, 1/5), ×24, 55 cm⁻¹, 2.6 km/s, 9.5 ps, 3.2%; branch 1 at q = (2/5, 2/5, 0), ×12, 32 cm⁻¹, 1.9 km/s, 35 ps, 2.9%. The modes nearest Γ also stand for the longer waves that the mesh misses, so their shares, and those of the lowest frequencies, depend on the mesh.", "It would be 7% higher without four-phonon scattering, 1% higher with one isotope of each element, and 1% higher by relaxation times. Tunnelling between modes gives 16% of it, or 0.40 W/(m K), which is left out of the shares of the heat above. Our own correction for the longest sound waves, which phono3py's mesh samples poorly, gives 18% of the conductivity. In grains of 100 nm, whose walls scatter every phonon, it is 1.62 W/(m K), or 63% as much. That includes 0.40 W/(m K) of tunnelling, which was calculated again with the walls' scattering added to the modes' widths. Of the heat in those grains, tunnelling aside, half is carried below 39 cm⁻¹ and nine tenths below 97, and the lowest three branches carry 63%. Tunnelling isn't calculated again for the mean values without four-phonon scattering and with one isotope of each element, but is held at 0.40 W/(m K).", "By the fitted force constants, the lowest optical mode at Γ is 55 cm⁻¹, with 88% of its kinetic energy on Tm (59% on Tm1 and 28% on Tm2) and 12% on S; and the lowest mode of the waves that double the cell, at N, is 38 cm⁻¹, moving the atoms mostly across the wavevector, with 81% of its kinetic energy on Tm (57% on Tm2 and 23% on Tm1) and 19% on S. Under 40 cm⁻¹ the fit can be off by tens of cm⁻¹, and can hide a weak instability. A mode can be low because its atoms are heavy, so these shares needn't show which atom is held most loosely.", "A separate calculation of its harmonic spectrum, by frozen waves, found no imaginary mode at its own wavevectors."]}, "run_times": {"this_property": ["Drawing of randomly displaced supercells: 3 s on 4 vCPUs (AMD EPYC).", "Our DFT code, r²SCAN single point, 40 runs: from 17 s (120 atoms, 2 k-points) to 3.9 min (200 atoms, 2×2×2 k-mesh) on 16 vCPUs, summing to 33 min.", "Our DFT code, r²SCAN DFPT permittivity and Born charges with their ground state (40 atoms, 3×3×3 k-mesh, 4×4×4 k-mesh for the field's response in a reduced basis): 3.6 min on 16 vCPUs (AMD EPYC).", "phono3py and FourPhonon, phonon Boltzmann transport with three-phonon scattering and randomly sampled four-phonon processes, after a fit of force constants to given forces (40 atoms, 125 three-phonon q-points): 2.3 min on 16 vCPUs (AMD EPYC).", "Together these used 10 vCPU-hours."]}}